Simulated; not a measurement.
{"formula": "Hf2IrGa", "space_group": "P2_1/m", "property": "relaxed structure and formation energy", "method": {"name": "r²SCAN", "program": "dft", "known_error": "On alloys and other crystals with few anions or none in our tests, it missed measured formation enthalpies by 0.05 eV per atom and volumes by 1.5% on average. Its competing phases and elements may have used any of our builds. Put on one zero, their energies agreed within 0.13 meV per atom in nine of ten, but about one magnetic run in fifty ended in another state."}, "notes": ["A learned potential took the relaxation's first steps, and DFT finished it. No distortion of lower symmetry was looked for, except any that an order of spins or orbitals brings, so the crystal may be unstable against one.", "The values with spin–orbit coupling rest on a further run, with no atom moved. All the others leave it out.", "The hull is built from a list of measured and predicted phases of these elements, in the same method. Most of those were relaxed by a learned potential and then loosely by DFT, which in a few left the potential's cell as it was.", "In our tests the cohesive energies of 22 transition metals missed by 0.4 eV per atom on average, and a compound carries its elements' errors in proportion.", "The states at the Fermi level are averaged over about 0.1 eV.", "A label such as Hf1 counts that element's sites, in the structure's order.", "The formation energy is relative to hcp Hf, fcc Ir and α-Ga.", "Our list of phases has no other structure of this formula, so none was compared."], "values": {"formation_energy_eV_per_atom": -0.825, "energy_above_hull_meV_per_atom": 4, "cohesive_energy_eV_per_atom": 6.5, "band_gap_eV": 0.0, "states_at_fermi_level_per_eV_per_atom": 0.37, "unenhanced_sommerfeld_coefficient_mJ_per_K2_per_mol_of_atoms": 0.87, "density_g_per_cm3": 13.85, "volume_Å3_per_atom": 18.55, "magnetic_order": "none", "formation_energy_with_spin_orbit_eV_per_atom": -0.835, "band_gap_with_spin_orbit_eV": 0.0, "states_at_fermi_level_with_spin_orbit_per_eV_per_atom": 0.35, "dimensions_of_bonding": 3, "is_polar": false, "nearest_neighbours_Å": {"Ir–Ga": 2.72, "Hf–Ir": 2.75}, "neighbours": {"Hf1": "4 Ir (2 at 2.75, 1 at 2.76 and 1 at 2.98 Å), 3 Ga (2 at 2.81 and 1 at 2.90 Å) and 6 Hf at 3.25 to 3.66 Å", "Hf2": "3 Ir (2 at 2.75 and 1 at 2.79 Å), 4 Ga (1 at 2.81 and 3 at 2.88 Å) and 8 Hf at 3.25 to 3.79 Å", "Ir": "3 Ga (2 at 2.72 and 1 at 3.33 Å) and 7 Hf at 2.75 to 2.98 Å", "Ga": "3 Ir (2 at 2.72 and 1 at 3.33 Å) and 7 Hf (3 at 2.81, 3 at 2.88 and 1 at 2.90 Å)"}, "lowest_mixture_of_other_formulas": [{"formula": "HfGa", "space_group": "I4_1/amd", "share_of_atoms": 0.5, "formation_energy_eV_per_atom": -0.604, "structure_is_by_analogy": true}, {"formula": "HfIr", "space_group": "Cmcm", "share_of_atoms": 0.5, "formation_energy_eV_per_atom": -1.053, "structure_is_by_analogy": true}], "energy_above_that_mixture_meV_per_atom": 4}, "structure": {"cell": {"a": 5.433, "b": 4.225, "c": 6.901, "beta": 110.45}, "sites": [["Hf", "2e", 0.1936, 0.25, 0.4349], ["Hf", "2e", 0.2348, 0.25, 0.9165], ["Ir", "2e", 0.6524, 0.25, 0.2936], ["Ga", "2e", 0.6828, 0.25, 0.7838]], "relaxed_in": "r²SCAN", "before_relaxation": {"source": "a calculated one from the Alexandria database", "space_group": "P2_1/m", "cell": {"a": 5.458, "b": 4.235, "c": 6.949, "beta": 110.45}, "sites": [["Hf", "2e", 0.1935, 0.25, 0.4346], ["Hf", "2e", 0.2337, 0.25, 0.916], ["Ir", "2e", 0.6537, 0.25, 0.2929], ["Ga", "2e", 0.6836, 0.25, 0.7857]]}}, "notes_on_the_results": {"notes": ["The HfGa in the mixture lies 29 meV per atom below a measured form, which is in space group Pbcm (COD 1522450).", "The relaxed crystal is itself among the listed phases, one from Alexandria.", "No lower state came from starting with parallel spins."]}, "run_times": {"relaxation_and_ground_state": ["The learned potential PET-MAD, first guess at the structure, which DFT may not use (8 atoms): 16 s on 4 vCPUs (AMD EPYC).", "r²SCAN single point, 4 runs (8 atoms): from 16 s (210 k-points, light settings) to 32 s (210 k-points, spin-polarised, light settings) on 4 vCPUs, summing to 91 s.", "r²SCAN single point (8 atoms, 210 k-points, spin-polarised, light settings): 3 s on one H100 GPU.", "r²SCAN relaxation (8 atoms, 270 k-points, 7 steps): 39 s on 4 vCPUs (Intel Xeon 6975P-C).", "r²SCAN single point with band energies (8 atoms, 294 k-points, bands at 420 k-points): 57 s on 4 vCPUs (Intel Xeon 6975P-C).", "r²SCAN single point with density of states (8 atoms, 150 k-points, 1,200-point k-mesh for the density of states): 28 s on 4 vCPUs (Intel Xeon Platinum 8488C).", "r²SCAN+SOC single point with density of states (8 atoms, 150 k-points, 1,200-point k-mesh for the density of states): 49 s on 16 vCPUs (Intel Xeon).", "Together these used 28 vCPU-minutes and 3 s of an H100."]}}